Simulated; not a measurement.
{"material": "amorphous Al₀.₇B₀.₃O₁.₅ on 4H-SiC", "family": "amorphous insulators on GaN and silicon carbide", "design": {"channel": "4H-SiC", "host": "Al", "guest": "B", "share": 0.3, "nitrogen": 0}, "what": "one periodic stack of amorphous Al₀.₇B₀.₃O₁.₅ and 4H-SiC(0001), with two interfaces", "formula": "Al32B14C120H24O81Si120", "method": "Quenched from the melt with the learned potential PET-MAD, and partly relaxed in r²SCAN with the channel's inner planes held. The barriers use this stack's line-up, HSE06 edges for the channel, and dielectric-dependent PBE0 edges for the vibrating glass. The channel is two mirrored halves, whose backs are capped with hydrogen and face each other across a gap.", "check_against_measurements": {"summary": "Barriers for holes were compared with 18 photoemission values from three groups, mostly of simple oxides on GaN. A change of insulator within one group's values was 0.63 eV off, against 1.03 eV for predicting no change, but among the metal oxides alone it was hardly better than predicting no change. Barriers for electrons failed the same check (1.6 eV off, no better than no change), and oxynitrides, the interface's own dipole and the other properties are unchecked.", "properties": {"barrier for holes": {"bar": "missed, with an error in a change of 0.63 eV, where 0.5 was allowed and predicting no change gives 1.03", "least_change_taken_as_resolved": "0.65 eV"}}, "failed": {"barrier for electrons": "an error in a change of 1.63 eV, against a bar of 0.50 and 1.60 for predicting no change"}}, "known_limit": "Against 12 measured cases on GaN and SiC, ten of this method's conduction edges were within about 0.8 eV, as often high as low. MgO's was about 3 eV too low, and that of an oxide of Al and Ti 1.5 eV too high. So a change in the barrier for electrons between insulators was no better than predicting none.", "caveats": ["By our own rule, a cell is partly crystallised if its cations' strongest Bragg peak is over half a perfect crystal's. Glassy ones have 0.15 to 0.4 of it, and some lie between.", "The hybrid's gaps of these glasses can miss those of real films by about 2 eV either way. Silica's is 9.9 eV against a measured 8.9 (Afanas'ev and Stesmans, 2000), and MgO's barriers on GaN are 2.3 eV for holes and 0.1 for electrons, against a measured 1.2 and 2.8 (Supardan and colleagues, 2019)."], "against_photoemission": "This very pair wasn't compared. In the check's Al₂O₃ on 4H-SiC, the insulator's conduction edge over the channel's valence edge is 0.82 eV below one group's measured value, and the barrier for holes is 0.71 eV above one group's measured value. This design may miss by another amount.", "quench_ps": 13.8, "partly_crystallised": false, "strongest_bragg_peak_of_the_cations": 0.218, "barriers_ev": {"electrons": 0.694, "holes": 4.33}, "r2scan_gap_at_one_k_point_ev": 2.765, "largest_force_left_ev_angstrom": 0.199, "structure_from_learned_potential": {"lattice_angstrom": [[9.228, 5.328, 0.0], [-9.228, 5.328, 0.0], [0.0, 0.0, 44.253]], "sites_fractional": [["Si", 0.0051, 0.508, 0.6195], ["Si", 0.1678, 0.837, 0.6183], ["Si", 0.0016, 0.0133, 0.6199], ["Si", 0.1702, 0.3371, 0.6184], ["Si", 0.3337, 0.6704, 0.6203], ["Si", 0.3293, 0.1659, 0.6175], ["Si", 0.5038, 0.5089, 0.62], ["Si", 0.6725, 0.8388, 0.6182], ["Si", 0.4981, 0.0057, 0.6215], ["Si", 0.6731, 0.3391, 0.6219], ["Si", 0.8342, 0.6765, 0.6191], ["Si", 0.8366, 0.1759, 0.6176], ["C", 0.1684, 0.671, 0.6047], ["C", 0.3338, 0.0024, 0.6043], ["C", 0.168, 0.1718, 0.6036], ["C", 0.3362, 0.5049, 0.6056], ["C", 0.5022, 0.8385, 0.607], ["C", 0.5026, 0.3374, 0.6076], ["C", 0.6675, 0.6702, 0.6039], ["C", 0.8353, 0.0079, 0.6042], ["C", 0.6664, 0.1709, 0.606], ["C", 0.8366, 0.5075, 0.6063], ["C", 0.0024, 0.8428, 0.6059], ["C", 0.0051, 0.3418, 0.6046], ["Si", 0.1667, 0.6669, 0.5623], ["Si", 0.3335, 0.0001, 0.5621], ["Si", 0.1664, 0.167, 0.5618], ["Si", 0.334, 0.501, 0.5627], ["Si", 0.5002, 0.8345, 0.5633], ["Si", 0.501, 0.3343, 0.5633], ["Si", 0.6664, 0.6668, 0.562], ["Si", 0.8338, 0.0013, 0.5621], ["Si", 0.6659, 0.167, 0.563], ["Si", 0.8338, 0.5012, 0.563], ["Si", 0.0004, 0.8354, 0.5628], ["Si", 0.0011, 0.3351, 0.5622], ["C", 0.1667, 0.5, 0.5483], ["C", 0.3333, 0.8333, 0.5483], ["C", 0.1667, 1.0, 0.5483], ["C", 0.3333, 0.3333, 0.5483], ["C", 0.5, 0.6667, 0.5483], ["C", 0.5, 0.1667, 0.5483], ["C", 0.6667, 0.5, 0.5483], ["C", 0.8333, 0.8333, 0.5483], ["C", 0.6667, 1.0, 0.5483], ["C", 0.8333, 0.3333, 0.5483], ["C", 0.0, 0.6667, 0.5483], ["C", 0.0, 0.1667, 0.5483], ["Si", 0.1667, 0.5, 0.5055], ["Si", 0.3333, 0.8333, 0.5055], ["Si", 0.1667, 1.0, 0.5055], ["Si", 0.3333, 0.3333, 0.5055], ["Si", 0.5, 0.6667, 0.5055], ["Si", 0.5, 0.1667, 0.5055], ["Si", 0.6667, 0.5, 0.5055], ["Si", 0.8333, 0.8333, 0.5055], ["Si", 0.6667, 1.0, 0.5055], ["Si", 0.8333, 0.3333, 0.5055], ["Si", 0.0, 0.6667, 0.5055], ["Si", 0.0, 0.1667, 0.5055], ["C", 0.1667, 0.6667, 0.4912], ["C", 0.3333, 0.0, 0.4912], ["C", 0.1667, 0.1667, 0.4912], ["C", 0.3333, 0.5, 0.4912], ["C", 0.5, 0.8333, 0.4912], ["C", 0.5, 0.3333, 0.4912], ["C", 0.6667, 0.6667, 0.4912], ["C", 0.8333, 0.0, 0.4912], ["C", 0.6667, 0.1667, 0.4912], ["C", 0.8333, 0.5, 0.4912], ["C", 0.0, 0.8333, 0.4912], ["C", 0.0, 0.3333, 0.4912], ["Si", 0.1667, 0.6667, 0.4486], ["Si", 0.3333, 0.0, 0.4486], ["Si", 0.1667, 0.1667, 0.4486], ["Si", 0.3333, 0.5, 0.4486], ["Si", 0.5, 0.8333, 0.4486], ["Si", 0.5, 0.3333, 0.4486], ["Si", 0.6667, 0.6667, 0.4486], ["Si", 0.8333, 0.0, 0.4486], ["Si", 0.6667, 0.1667, 0.4486], ["Si", 0.8333, 0.5, 0.4486], ["Si", 0.0, 0.8333, 0.4486], ["Si", 0.0, 0.3333, 0.4486], ["C", 1.0, 0.5, 0.4345], ["C", 0.1667, 0.8333, 0.4345], ["C", 0.0, 0.0, 0.4345], ["C", 0.1667, 0.3333, 0.4345], ["C", 0.3333, 0.6667, 0.4345], ["C", 0.3333, 0.1667, 0.4345], ["C", 0.5, 0.5, 0.4345], ["C", 0.6667, 0.8333, 0.4345], ["C", 0.5, 1.0, 0.4345], ["C", 0.6667, 0.3333, 0.4345], ["C", 0.8333, 0.6667, 0.4345], ["C", 0.8333, 0.1667, 0.4345], ["Si", 1.0, 0.5, 0.3917], ["Si", 0.1667, 0.8333, 0.3917], ["Si", 0.0, 0.0, 0.3917], ["Si", 0.1667, 0.3333, 0.3917], ["Si", 0.3333, 0.6667, 0.3917], ["Si", 0.3333, 0.1667, 0.3917], ["Si", 0.5, 0.5, 0.3917], ["Si", 0.6667, 0.8333, 0.3917], ["Si", 0.5, 1.0, 0.3917], ["Si", 0.6667, 0.3333, 0.3917], ["Si", 0.8333, 0.6667, 0.3917], ["Si", 0.8333, 0.1667, 0.3917], ["C", 0.1667, 0.6667, 0.3774], ["C", 0.3333, 0.0, 0.3774], ["C", 0.1667, 0.1667, 0.3774], ["C", 0.3333, 0.5, 0.3774], ["C", 0.5, 0.8333, 0.3774], ["C", 0.5, 0.3333, 0.3774], ["C", 0.6667, 0.6667, 0.3774], ["C", 0.8333, 0.0, 0.3774], ["C", 0.6667, 0.1667, 0.3774], ["C", 0.8333, 0.5, 0.3774], ["C", 0.0, 0.8333, 0.3774], ["C", 0.0, 0.3333, 0.3774], ["H", 0.1667, 0.6667, 0.3532], ["H", 0.3333, 0.0, 0.3532], ["H", 0.1667, 0.1667, 0.3532], ["H", 0.3333, 0.5, 0.3532], ["H", 0.5, 0.8333, 0.3532], ["H", 0.5, 0.3333, 0.3532], ["H", 0.6667, 0.6667, 0.3532], ["H", 0.8333, 0.0, 0.3532], ["H", 0.6667, 0.1667, 0.3532], ["H", 0.8333, 0.5, 0.3532], ["H", 0.0, 0.8333, 0.3532], ["H", 0.0, 0.3333, 0.3532], ["Si", 0.9992, 0.4999, 0.9992], ["Si", 0.1631, 0.8296, 0.998], ["Si", 0.0006, 0.0031, 0.9985], ["Si", 0.1645, 0.3344, 0.0014], ["Si", 0.3349, 0.6697, 0.9972], ["Si", 0.3314, 0.1676, 0.0014], ["Si", 0.4975, 0.4996, 0.0], ["Si", 0.6662, 0.838, 0.9997], ["Si", 0.4967, 0.0055, 0.9993], ["Si", 0.6639, 0.3341, 0.9998], ["Si", 0.8308, 0.666, 0.9991], ["Si", 0.8304, 0.1673, 0.0006], ["C", 0.1665, 0.666, 0.0134], ["C", 0.3275, 0.9984, 0.014], ["C", 0.165, 0.1675, 0.0145], ["C", 0.3332, 0.5023, 0.0138], ["C", 0.4991, 0.8374, 0.0131], ["C", 0.4994, 0.3346, 0.015], ["C", 0.6643, 0.6681, 0.0134], ["C", 0.8345, 0.002, 0.0139], ["C", 0.6652, 0.1695, 0.0144], ["C", 0.832, 0.4998, 0.0136], ["C", 0.9976, 0.834, 0.0127], ["C", 0.9981, 0.3341, 0.0144], ["Si", 0.167, 0.6667, 0.0561], ["Si", 0.3319, 0.999, 0.0566], ["Si", 0.1662, 0.1664, 0.057], ["Si", 0.3336, 0.5009, 0.0566], ["Si", 0.4994, 0.8339, 0.0562], ["Si", 0.5002, 0.3336, 0.0572], ["Si", 0.6662, 0.6669, 0.0565], ["Si", 0.8338, 0.0002, 0.0567], ["Si", 0.6663, 0.1673, 0.0568], ["Si", 0.8332, 0.4998, 0.0565], ["Si", 0.9997, 0.8336, 0.056], ["Si", 0.9997, 0.3338, 0.057], ["C", 0.1667, 0.5, 0.071], ["C", 0.3333, 0.8333, 0.071], ["C", 0.1667, 1.0, 0.071], ["C", 0.3333, 0.3333, 0.071], ["C", 0.5, 0.6667, 0.071], ["C", 0.5, 0.1667, 0.071], ["C", 0.6667, 0.5, 0.071], ["C", 0.8333, 0.8333, 0.071], ["C", 0.6667, 1.0, 0.071], ["C", 0.8333, 0.3333, 0.071], ["C", 0.0, 0.6667, 0.071], ["C", 0.0, 0.1667, 0.071], ["Si", 0.1667, 0.5, 0.1138], ["Si", 0.3333, 0.8333, 0.1138], ["Si", 0.1667, 1.0, 0.1138], ["Si", 0.3333, 0.3333, 0.1138], ["Si", 0.5, 0.6667, 0.1138], ["Si", 0.5, 0.1667, 0.1138], ["Si", 0.6667, 0.5, 0.1138], ["Si", 0.8333, 0.8333, 0.1138], ["Si", 0.6667, 1.0, 0.1138], ["Si", 0.8333, 0.3333, 0.1138], ["Si", 0.0, 0.6667, 0.1138], ["Si", 0.0, 0.1667, 0.1138], ["C", 0.1667, 0.6667, 0.128], ["C", 0.3333, 0.0, 0.128], ["C", 0.1667, 0.1667, 0.128], ["C", 0.3333, 0.5, 0.128], ["C", 0.5, 0.8333, 0.128], ["C", 0.5, 0.3333, 0.128], ["C", 0.6667, 0.6667, 0.128], ["C", 0.8333, 0.0, 0.128], ["C", 0.6667, 0.1667, 0.128], ["C", 0.8333, 0.5, 0.128], ["C", 0.0, 0.8333, 0.128], ["C", 0.0, 0.3333, 0.128], ["Si", 0.1667, 0.6667, 0.1707], ["Si", 0.3333, 0.0, 0.1707], ["Si", 0.1667, 0.1667, 0.1707], ["Si", 0.3333, 0.5, 0.1707], ["Si", 0.5, 0.8333, 0.1707], ["Si", 0.5, 0.3333, 0.1707], ["Si", 0.6667, 0.6667, 0.1707], ["Si", 0.8333, 0.0, 0.1707], ["Si", 0.6667, 0.1667, 0.1707], ["Si", 0.8333, 0.5, 0.1707], ["Si", 0.0, 0.8333, 0.1707], ["Si", 0.0, 0.3333, 0.1707], ["C", 1.0, 0.5, 0.1848], ["C", 0.1667, 0.8333, 0.1848], ["C", 0.0, 0.0, 0.1848], ["C", 0.1667, 0.3333, 0.1848], ["C", 0.3333, 0.6667, 0.1848], ["C", 0.3333, 0.1667, 0.1848], ["C", 0.5, 0.5, 0.1848], ["C", 0.6667, 0.8333, 0.1848], ["C", 0.5, 1.0, 0.1848], ["C", 0.6667, 0.3333, 0.1848], ["C", 0.8333, 0.6667, 0.1848], ["C", 0.8333, 0.1667, 0.1848], ["Si", 1.0, 0.5, 0.2276], ["Si", 0.1667, 0.8333, 0.2276], ["Si", 0.0, 0.0, 0.2276], ["Si", 0.1667, 0.3333, 0.2276], ["Si", 0.3333, 0.6667, 0.2276], ["Si", 0.3333, 0.1667, 0.2276], ["Si", 0.5, 0.5, 0.2276], ["Si", 0.6667, 0.8333, 0.2276], ["Si", 0.5, 1.0, 0.2276], ["Si", 0.6667, 0.3333, 0.2276], ["Si", 0.8333, 0.6667, 0.2276], ["Si", 0.8333, 0.1667, 0.2276], ["C", 0.1667, 0.6667, 0.2418], ["C", 0.3333, 0.0, 0.2418], ["C", 0.1667, 0.1667, 0.2418], ["C", 0.3333, 0.5, 0.2418], ["C", 0.5, 0.8333, 0.2418], ["C", 0.5, 0.3333, 0.2418], ["C", 0.6667, 0.6667, 0.2418], ["C", 0.8333, 0.0, 0.2418], ["C", 0.6667, 0.1667, 0.2418], ["C", 0.8333, 0.5, 0.2418], ["C", 0.0, 0.8333, 0.2418], ["C", 0.0, 0.3333, 0.2418], ["H", 0.1667, 0.6667, 0.266], ["H", 0.3333, 0.0, 0.266], ["H", 0.1667, 0.1667, 0.266], ["H", 0.3333, 0.5, 0.266], ["H", 0.5, 0.8333, 0.266], ["H", 0.5, 0.3333, 0.266], ["H", 0.6667, 0.6667, 0.266], ["H", 0.8333, 0.0, 0.266], ["H", 0.6667, 0.1667, 0.266], ["H", 0.8333, 0.5, 0.266], ["H", 0.0, 0.8333, 0.266], ["H", 0.0, 0.3333, 0.266], ["Al", 0.3428, 0.6441, 0.9203], ["Al", 0.666, 0.5068, 0.944], ["O", 0.6225, 0.1073, 0.7569], ["O", 0.8306, 0.7035, 0.6556], ["O", 0.7052, 0.733, 0.8058], ["O", 0.19, 0.2681, 0.8028], ["O", 0.9768, 0.7879, 0.8003], ["O", 0.881, 0.2487, 0.7062], ["O", 0.2888, 0.4536, 0.9179], ["O", 0.3655, 0.7144, 0.8781], ["Al", 0.5514, 0.7647, 0.8773], ["Al", 0.3198, 0.3341, 0.942], ["O", 0.4352, 0.1383, 0.8136], ["B", 0.8436, 0.1506, 0.9345], ["O", 0.2658, 0.4362, 0.761], ["O", 0.9016, 0.0065, 0.8182], ["Al", 0.5591, 0.5852, 0.8258], ["O", 0.3447, 0.6702, 0.9611], ["O", 0.7011, 0.3471, 0.6583], ["O", 0.7442, 0.0176, 0.9217], ["O", 0.6475, 0.4758, 0.8407], ["Al", 0.6854, 0.8865, 0.8205], ["O", 0.951, 0.2571, 0.9185], ["O", 0.9614, 0.5293, 0.823], ["O", 0.118, 0.6626, 0.7635], ["O", 0.4409, 0.8516, 0.7541], ["O", 0.683, 0.5206, 0.906], ["Al", 0.3223, 0.6988, 0.8397], ["O", 0.8665, 0.8917, 0.756], ["O", 0.7028, 0.8393, 0.6543], ["O", 0.7132, 0.3265, 0.7978], ["Al", 0.7659, 0.41, 0.8364], ["O", 0.3157, 0.6616, 0.6568], ["O", 0.6568, 0.0418, 0.8135], ["O", 0.5158, 0.1019, 0.9091], ["O", 0.9623, 0.9118, 0.9128], ["O", 0.6448, 0.3364, 0.9613], ["Al", 0.5514, 0.4484, 0.879], ["O", 0.353, 0.1455, 0.7051], ["O", 0.178, 0.8309, 0.6556], ["B", 0.9725, 0.0296, 0.7582], ["Al", 0.0621, 0.6636, 0.9369], ["O", 0.9978, 0.7107, 0.9054], ["O", 0.1194, 0.2275, 0.7071], ["O", 0.3693, 0.4255, 0.6999], ["O", 0.2944, 0.0228, 0.8801], ["B", 0.2383, 0.0703, 0.7587], ["O", 0.6886, 0.9279, 0.8607], ["O", 0.1502, 0.5299, 0.7128], ["Al", 0.3125, 0.9874, 0.8386], ["O", 0.3691, 0.2031, 0.7567], ["O", 0.1536, 0.5871, 0.9177], ["O", 0.8255, 0.171, 0.9644], ["Al", 0.3314, 0.239, 0.8219], ["O", 0.54, 0.6753, 0.7018], ["O", 0.1866, 0.5334, 0.825], ["B", 0.0421, 0.4532, 0.8244], ["O", 0.4968, 0.4836, 0.9621], ["B", 0.7949, 0.8008, 0.6688], ["Al", 0.6664, 0.0826, 0.8549], ["Al", 0.8164, 0.7263, 0.7766], ["O", 0.8231, 0.539, 0.7679], ["O", 0.733, 0.2644, 0.8578], ["Al", 0.7278, 0.5076, 0.7301], ["O", 0.184, 0.0471, 0.8293], ["O", 0.3003, 0.14, 0.6544], ["O", 0.1682, 0.3348, 0.9643], ["Al", 0.996, 0.9148, 0.8304], ["B", 0.9717, 0.8111, 0.8941], ["O", 0.1673, 0.3175, 0.6556], ["B", 0.0434, 0.0223, 0.9316], ["B", 0.8093, 0.4087, 0.7762], ["O", 0.9633, 0.3091, 0.8207], ["O", 0.0088, 0.0179, 0.9616], ["B", 0.432, 0.0397, 0.8861], ["O", 0.8365, 0.8449, 0.6972], ["O", 0.8592, 0.207, 0.6543], ["Al", 0.8506, 0.3652, 0.6788], ["Al", 0.8101, 0.1684, 0.7414], ["O", 0.0016, 0.4967, 0.9619], ["O", 0.3415, 0.185, 0.9642], ["Al", 0.0105, 0.5199, 0.7366], ["Al", 0.2685, 0.8189, 0.7449], ["Al", 0.3214, 0.9911, 0.6776], ["O", 0.16, 0.1486, 0.9194], ["O", 0.2409, 0.8059, 0.8248], ["Al", 0.0805, 0.7017, 0.8022], ["O", 0.8169, 0.6445, 0.9626], ["O", 0.9562, 0.8227, 0.8634], ["Al", 0.1837, 0.6712, 0.6782], ["O", 0.1156, 0.0795, 0.7587], ["O", 0.887, 0.3611, 0.7595], ["B", 0.5707, 0.9605, 0.7475], ["O", 0.2404, 0.9477, 0.762], ["O", 0.682, 0.9574, 0.7325], ["O", 0.473, 0.9974, 0.8598], ["O", 0.5506, 0.7755, 0.9171], ["Al", 0.2884, 0.1815, 0.8913], ["O", 0.9352, 0.1396, 0.7643], ["O", 0.5087, 0.5243, 0.657], ["O", 0.6991, 0.6458, 0.7433], ["Al", 0.2226, 0.4122, 0.7225], ["Al", 0.9878, 0.1847, 0.6768], ["B", 0.4788, 0.5541, 0.6858], ["Al", 0.0998, 0.4121, 0.9341], ["Al", 0.5836, 0.1386, 0.7956], ["O", 0.0129, 0.5149, 0.6581], ["Al", 0.6986, 0.7943, 0.7229], ["O", 0.4909, 0.7355, 0.8234], ["O", 0.4951, 0.034, 0.9638], ["O", 0.4754, 0.0125, 0.6578], ["B", 0.4397, 0.2323, 0.7291], ["B", 0.2941, 0.3919, 0.7869], ["O", 0.8738, 0.5045, 0.7103], ["Al", 0.9967, 0.185, 0.8039], ["O", 0.5394, 0.6019, 0.8655], ["O", 0.578, 0.3391, 0.726], ["O", 0.2558, 0.8269, 0.7053], ["O", 0.4344, 0.2948, 0.9152], ["Al", 0.2655, 0.2455, 0.6819], ["O", 0.4248, 0.4349, 0.8026], ["O", 0.9978, 0.0415, 0.6561], ["O", 0.3721, 0.2983, 0.86], ["Al", 0.4896, 0.1746, 0.9433], ["O", 0.1499, 0.8122, 0.9616], ["O", 0.6748, 0.8494, 0.9632], ["B", 0.6573, 0.8859, 0.935]]}, "structure_after_r2scan": {"lattice_angstrom": [[9.228, 5.328, 0.0], [-9.228, 5.328, 0.0], [0.0, 0.0, 44.253]], "sites_fractional": [["Si", 0.002, 0.5022, 0.6195], ["Si", 0.1679, 0.8353, 0.6195], ["Si", 0.0019, 0.0087, 0.6192], ["Si", 0.1652, 0.3337, 0.6174], ["Si", 0.3323, 0.6644, 0.6202], ["Si", 0.3332, 0.1669, 0.619], ["Si", 0.5015, 0.5032, 0.6194], ["Si", 0.6714, 0.835, 0.6183], ["Si", 0.4978, 0.9981, 0.6209], ["Si", 0.6705, 0.3342, 0.6217], ["Si", 0.8332, 0.6732, 0.6194], ["Si", 0.834, 0.1701, 0.6169], ["C", 0.167, 0.6677, 0.6055], ["C", 0.334, 0.0012, 0.6052], ["C", 0.1689, 0.1694, 0.604], ["C", 0.334, 0.5004, 0.6052], ["C", 0.5008, 0.8325, 0.6066], ["C", 0.5032, 0.3352, 0.6069], ["C", 0.6663, 0.6667, 0.6042], ["C", 0.8344, 0.0036, 0.6041], ["C", 0.6646, 0.1663, 0.6057], ["C", 0.8352, 0.5042, 0.6069], ["C", 0.0018, 0.8386, 0.6061], ["C", 0.0009, 0.3374, 0.604], ["Si", 0.1664, 0.6665, 0.5626], ["Si", 0.3333, 0.0001, 0.5626], ["Si", 0.167, 0.1667, 0.5619], ["Si", 0.3337, 0.5001, 0.5624], ["Si", 0.5001, 0.833, 0.5631], ["Si", 0.501, 0.3337, 0.5631], ["Si", 0.6662, 0.6662, 0.5621], ["Si", 0.8335, 0.0006, 0.5619], ["Si", 0.6654, 0.1662, 0.5628], ["Si", 0.8336, 0.5008, 0.5631], ["Si", 0.0006, 0.8346, 0.5628], ["Si", 0.0004, 0.3345, 0.5618], ["C", 0.1667, 0.5, 0.5483], ["C", 0.3333, 0.8333, 0.5483], ["C", 0.1667, 1.0, 0.5483], ["C", 0.3333, 0.3333, 0.5483], ["C", 0.5, 0.6667, 0.5483], ["C", 0.5, 0.1667, 0.5483], ["C", 0.6667, 0.5, 0.5483], ["C", 0.8333, 0.8333, 0.5483], ["C", 0.6667, 1.0, 0.5483], ["C", 0.8333, 0.3333, 0.5483], ["C", 0.0, 0.6667, 0.5483], ["C", 0.0, 0.1667, 0.5483], ["Si", 0.1667, 0.5, 0.5055], ["Si", 0.3333, 0.8333, 0.5055], ["Si", 0.1667, 1.0, 0.5055], ["Si", 0.3333, 0.3333, 0.5055], ["Si", 0.5, 0.6667, 0.5055], ["Si", 0.5, 0.1667, 0.5055], ["Si", 0.6667, 0.5, 0.5055], ["Si", 0.8333, 0.8333, 0.5055], ["Si", 0.6667, 1.0, 0.5055], ["Si", 0.8333, 0.3333, 0.5055], ["Si", 0.0, 0.6667, 0.5055], ["Si", 0.0, 0.1667, 0.5055], ["C", 0.1667, 0.6667, 0.4912], ["C", 0.3333, 0.0, 0.4912], ["C", 0.1667, 0.1667, 0.4912], ["C", 0.3333, 0.5, 0.4912], ["C", 0.5, 0.8333, 0.4912], ["C", 0.5, 0.3333, 0.4912], ["C", 0.6667, 0.6667, 0.4912], ["C", 0.8333, 0.0, 0.4912], ["C", 0.6667, 0.1667, 0.4912], ["C", 0.8333, 0.5, 0.4912], ["C", 0.0, 0.8333, 0.4912], ["C", 0.0, 0.3333, 0.4912], ["Si", 0.1667, 0.6667, 0.4486], ["Si", 0.3333, 0.0, 0.4486], ["Si", 0.1667, 0.1667, 0.4486], ["Si", 0.3333, 0.5, 0.4486], ["Si", 0.5, 0.8333, 0.4486], ["Si", 0.5, 0.3333, 0.4486], ["Si", 0.6667, 0.6667, 0.4486], ["Si", 0.8333, 0.0, 0.4486], ["Si", 0.6667, 0.1667, 0.4486], ["Si", 0.8333, 0.5, 0.4486], ["Si", 0.0, 0.8333, 0.4486], ["Si", 0.0, 0.3333, 0.4486], ["C", 1.0, 0.5, 0.4345], ["C", 0.1667, 0.8333, 0.4345], ["C", 0.0, 0.0, 0.4345], ["C", 0.1667, 0.3333, 0.4345], ["C", 0.3333, 0.6667, 0.4345], ["C", 0.3333, 0.1667, 0.4345], ["C", 0.5, 0.5, 0.4345], ["C", 0.6667, 0.8333, 0.4345], ["C", 0.5, 1.0, 0.4345], ["C", 0.6667, 0.3333, 0.4345], ["C", 0.8333, 0.6667, 0.4345], ["C", 0.8333, 0.1667, 0.4345], ["Si", 1.0, 0.5, 0.3917], ["Si", 0.1667, 0.8333, 0.3917], ["Si", 0.0, 0.0, 0.3917], ["Si", 0.1667, 0.3333, 0.3917], ["Si", 0.3333, 0.6667, 0.3917], ["Si", 0.3333, 0.1667, 0.3917], ["Si", 0.5, 0.5, 0.3917], ["Si", 0.6667, 0.8333, 0.3917], ["Si", 0.5, 1.0, 0.3917], ["Si", 0.6667, 0.3333, 0.3917], ["Si", 0.8333, 0.6667, 0.3917], ["Si", 0.8333, 0.1667, 0.3917], ["C", 0.1667, 0.6667, 0.3774], ["C", 0.3333, 0.0, 0.3774], ["C", 0.1667, 0.1667, 0.3774], ["C", 0.3333, 0.5, 0.3774], ["C", 0.5, 0.8333, 0.3774], ["C", 0.5, 0.3333, 0.3774], ["C", 0.6667, 0.6667, 0.3774], ["C", 0.8333, 0.0, 0.3774], ["C", 0.6667, 0.1667, 0.3774], ["C", 0.8333, 0.5, 0.3774], ["C", 0.0, 0.8333, 0.3774], ["C", 0.0, 0.3333, 0.3774], ["H", 0.1667, 0.6667, 0.3532], ["H", 0.3333, 0.0, 0.3532], ["H", 0.1667, 0.1667, 0.3532], ["H", 0.3333, 0.5, 0.3532], ["H", 0.5, 0.8333, 0.3532], ["H", 0.5, 0.3333, 0.3532], ["H", 0.6667, 0.6667, 0.3532], ["H", 0.8333, 0.0, 0.3532], ["H", 0.6667, 0.1667, 0.3532], ["H", 0.8333, 0.5, 0.3532], ["H", 0.0, 0.8333, 0.3532], ["H", 0.0, 0.3333, 0.3532], ["Si", 0.9994, 0.4958, 0.9999], ["Si", 0.1633, 0.826, 0.9984], ["Si", 0.9996, 0.9979, 0.999], ["Si", 0.1645, 0.33, 0.0017], ["Si", 0.3354, 0.6656, 0.9978], ["Si", 0.3319, 0.1639, 0.0016], ["Si", 0.4978, 0.4957, 0.0001], ["Si", 0.6662, 0.834, 0.0001], ["Si", 0.4969, 0.0007, 0.9999], ["Si", 0.6643, 0.3299, 0.0006], ["Si", 0.831, 0.6626, 0.9996], ["Si", 0.8299, 0.1628, 0.0008], ["C", 0.1671, 0.6628, 0.0136], ["C", 0.3279, 0.9952, 0.0141], ["C", 0.165, 0.1635, 0.0144], ["C", 0.3331, 0.4983, 0.0138], ["C", 0.4993, 0.8336, 0.0133], ["C", 0.4994, 0.3313, 0.0151], ["C", 0.6644, 0.6649, 0.0134], ["C", 0.8341, 0.9983, 0.014], ["C", 0.6656, 0.1656, 0.0146], ["C", 0.8324, 0.4967, 0.0139], ["C", 0.9981, 0.8306, 0.0129], ["C", 0.9978, 0.3298, 0.0143], ["Si", 0.1671, 0.6661, 0.0563], ["Si", 0.3318, 0.9985, 0.0567], ["Si", 0.1661, 0.1656, 0.057], ["Si", 0.3337, 0.5002, 0.0566], ["Si", 0.4995, 0.8333, 0.0563], ["Si", 0.5001, 0.3331, 0.0573], ["Si", 0.666, 0.6663, 0.0565], ["Si", 0.8337, 0.9996, 0.0567], ["Si", 0.6665, 0.1667, 0.057], ["Si", 0.8332, 0.4992, 0.0567], ["Si", 0.9997, 0.8329, 0.0562], ["Si", 0.9996, 0.333, 0.057], ["C", 0.1667, 0.5, 0.071], ["C", 0.3333, 0.8333, 0.071], ["C", 0.1667, 1.0, 0.071], ["C", 0.3333, 0.3333, 0.071], ["C", 0.5, 0.6667, 0.071], ["C", 0.5, 0.1667, 0.071], ["C", 0.6667, 0.5, 0.071], ["C", 0.8333, 0.8333, 0.071], ["C", 0.6667, 1.0, 0.071], ["C", 0.8333, 0.3333, 0.071], ["C", 0.0, 0.6667, 0.071], ["C", 0.0, 0.1667, 0.071], ["Si", 0.1667, 0.5, 0.1138], ["Si", 0.3333, 0.8333, 0.1138], ["Si", 0.1667, 1.0, 0.1138], ["Si", 0.3333, 0.3333, 0.1138], ["Si", 0.5, 0.6667, 0.1138], ["Si", 0.5, 0.1667, 0.1138], ["Si", 0.6667, 0.5, 0.1138], ["Si", 0.8333, 0.8333, 0.1138], ["Si", 0.6667, 1.0, 0.1138], ["Si", 0.8333, 0.3333, 0.1138], ["Si", 0.0, 0.6667, 0.1138], ["Si", 0.0, 0.1667, 0.1138], ["C", 0.1667, 0.6667, 0.128], ["C", 0.3333, 0.0, 0.128], ["C", 0.1667, 0.1667, 0.128], ["C", 0.3333, 0.5, 0.128], ["C", 0.5, 0.8333, 0.128], ["C", 0.5, 0.3333, 0.128], ["C", 0.6667, 0.6667, 0.128], ["C", 0.8333, 0.0, 0.128], ["C", 0.6667, 0.1667, 0.128], ["C", 0.8333, 0.5, 0.128], ["C", 0.0, 0.8333, 0.128], ["C", 0.0, 0.3333, 0.128], ["Si", 0.1667, 0.6667, 0.1707], ["Si", 0.3333, 0.0, 0.1707], ["Si", 0.1667, 0.1667, 0.1707], ["Si", 0.3333, 0.5, 0.1707], ["Si", 0.5, 0.8333, 0.1707], ["Si", 0.5, 0.3333, 0.1707], ["Si", 0.6667, 0.6667, 0.1707], ["Si", 0.8333, 0.0, 0.1707], ["Si", 0.6667, 0.1667, 0.1707], ["Si", 0.8333, 0.5, 0.1707], ["Si", 0.0, 0.8333, 0.1707], ["Si", 0.0, 0.3333, 0.1707], ["C", 1.0, 0.5, 0.1848], ["C", 0.1667, 0.8333, 0.1848], ["C", 0.0, 0.0, 0.1848], ["C", 0.1667, 0.3333, 0.1848], ["C", 0.3333, 0.6667, 0.1848], ["C", 0.3333, 0.1667, 0.1848], ["C", 0.5, 0.5, 0.1848], ["C", 0.6667, 0.8333, 0.1848], ["C", 0.5, 1.0, 0.1848], ["C", 0.6667, 0.3333, 0.1848], ["C", 0.8333, 0.6667, 0.1848], ["C", 0.8333, 0.1667, 0.1848], ["Si", 1.0, 0.5, 0.2276], ["Si", 0.1667, 0.8333, 0.2276], ["Si", 0.0, 0.0, 0.2276], ["Si", 0.1667, 0.3333, 0.2276], ["Si", 0.3333, 0.6667, 0.2276], ["Si", 0.3333, 0.1667, 0.2276], ["Si", 0.5, 0.5, 0.2276], ["Si", 0.6667, 0.8333, 0.2276], ["Si", 0.5, 1.0, 0.2276], ["Si", 0.6667, 0.3333, 0.2276], ["Si", 0.8333, 0.6667, 0.2276], ["Si", 0.8333, 0.1667, 0.2276], ["C", 0.1667, 0.6667, 0.2418], ["C", 0.3333, 0.0, 0.2418], ["C", 0.1667, 0.1667, 0.2418], ["C", 0.3333, 0.5, 0.2418], ["C", 0.5, 0.8333, 0.2418], ["C", 0.5, 0.3333, 0.2418], ["C", 0.6667, 0.6667, 0.2418], ["C", 0.8333, 0.0, 0.2418], ["C", 0.6667, 0.1667, 0.2418], ["C", 0.8333, 0.5, 0.2418], ["C", 0.0, 0.8333, 0.2418], ["C", 0.0, 0.3333, 0.2418], ["H", 0.1667, 0.6667, 0.266], ["H", 0.3333, 0.0, 0.266], ["H", 0.1667, 0.1667, 0.266], ["H", 0.3333, 0.5, 0.266], ["H", 0.5, 0.8333, 0.266], ["H", 0.5, 0.3333, 0.266], ["H", 0.6667, 0.6667, 0.266], ["H", 0.8333, 0.0, 0.266], ["H", 0.6667, 0.1667, 0.266], ["H", 0.8333, 0.5, 0.266], ["H", 0.0, 0.8333, 0.266], ["H", 0.0, 0.3333, 0.266], ["Al", 0.3423, 0.6303, 0.9214], ["Al", 0.6692, 0.4992, 0.9449], ["O", 0.6072, 0.0615, 0.7582], ["O", 0.8283, 0.6992, 0.6562], ["O", 0.6912, 0.6789, 0.8058], ["O", 0.1789, 0.2122, 0.8018], ["O", 0.962, 0.7356, 0.8015], ["O", 0.8616, 0.2046, 0.7064], ["O", 0.2868, 0.4406, 0.9184], ["O", 0.3638, 0.6785, 0.8782], ["Al", 0.5471, 0.7216, 0.8784], ["Al", 0.3204, 0.3241, 0.9422], ["O", 0.4209, 0.0869, 0.8149], ["B", 0.8404, 0.1395, 0.9347], ["O", 0.2569, 0.3924, 0.7623], ["O", 0.8881, 0.9564, 0.817], ["Al", 0.5457, 0.5335, 0.8265], ["O", 0.3464, 0.6637, 0.9615], ["O", 0.6952, 0.3352, 0.6582], ["O", 0.7413, 0.0058, 0.9212], ["O", 0.6369, 0.4264, 0.8429], ["Al", 0.6711, 0.8345, 0.8201], ["O", 0.9496, 0.2463, 0.919], ["O", 0.9507, 0.4799, 0.8232], ["O", 0.1047, 0.613, 0.7645], ["O", 0.4258, 0.8057, 0.7553], ["O", 0.6835, 0.4989, 0.907], ["Al", 0.3136, 0.6498, 0.8403], ["O", 0.8511, 0.8424, 0.757], ["O", 0.7035, 0.8376, 0.6546], ["O", 0.6986, 0.278, 0.799], ["Al", 0.7556, 0.3616, 0.8374], ["O", 0.3138, 0.6448, 0.6567], ["O", 0.6389, 0.9891, 0.8143], ["O", 0.5157, 0.0946, 0.9095], ["O", 0.9514, 0.891, 0.9135], ["O", 0.6453, 0.3289, 0.9619], ["Al", 0.5466, 0.4114, 0.8813], ["O", 0.3796, 0.0551, 0.7097], ["O", 0.1784, 0.8297, 0.6564], ["B", 0.958, 0.9805, 0.7566], ["Al", 0.0646, 0.6542, 0.9382], ["O", 0.9955, 0.6952, 0.9068], ["O", 0.1121, 0.2002, 0.7055], ["O", 0.3603, 0.4046, 0.6992], ["O", 0.2891, 0.9904, 0.8819], ["B", 0.2231, 0.0198, 0.7564], ["O", 0.6805, 0.8794, 0.8602], ["O", 0.1335, 0.4785, 0.7138], ["Al", 0.3011, 0.9388, 0.841], ["O", 0.3515, 0.1524, 0.7543], ["O", 0.1554, 0.5782, 0.9185], ["O", 0.8197, 0.1588, 0.9643], ["Al", 0.3157, 0.1841, 0.8224], ["O", 0.5397, 0.6513, 0.7024], ["O", 0.1754, 0.4826, 0.8272], ["B", 0.0318, 0.4031, 0.8241], ["O", 0.4975, 0.4759, 0.962], ["B", 0.7947, 0.7979, 0.669], ["Al", 0.6588, 0.0344, 0.8557], ["Al", 0.8037, 0.6742, 0.7766], ["O", 0.8047, 0.4895, 0.7688], ["O", 0.7319, 0.2171, 0.8579], ["Al", 0.7132, 0.4578, 0.7298], ["O", 0.1692, 0.9926, 0.8307], ["O", 0.3204, 0.1631, 0.6561], ["O", 0.1675, 0.3253, 0.9644], ["Al", 0.9803, 0.8655, 0.8308], ["B", 0.9573, 0.7865, 0.8954], ["O", 0.1519, 0.318, 0.6548], ["B", 0.0357, 0.003, 0.9321], ["B", 0.7928, 0.3599, 0.7771], ["O", 0.9555, 0.2607, 0.8185], ["O", 0.0026, 0.0052, 0.9618], ["B", 0.4303, 0.016, 0.8878], ["O", 0.8359, 0.8442, 0.6976], ["O", 0.8512, 0.1925, 0.6541], ["Al", 0.8367, 0.3339, 0.6778], ["Al", 0.7939, 0.1222, 0.7416], ["O", 0.0019, 0.4894, 0.9625], ["O", 0.3439, 0.1799, 0.964], ["Al", 0.9953, 0.4713, 0.7376], ["Al", 0.2536, 0.7708, 0.7452], ["Al", 0.3294, 0.9307, 0.6804], ["O", 0.1542, 0.1255, 0.9194], ["O", 0.2309, 0.7575, 0.8263], ["Al", 0.0704, 0.6547, 0.8033], ["O", 0.8168, 0.6392, 0.9631], ["O", 0.9272, 0.7859, 0.865], ["Al", 0.1712, 0.6101, 0.6801], ["O", 0.1, 0.0299, 0.7545], ["O", 0.8709, 0.3132, 0.7602], ["B", 0.5554, 0.915, 0.7487], ["O", 0.2205, 0.8961, 0.7624], ["O", 0.6689, 0.9141, 0.7344], ["O", 0.4679, 0.9614, 0.8629], ["O", 0.5524, 0.7581, 0.9173], ["Al", 0.28, 0.1505, 0.8918], ["O", 0.9229, 0.0922, 0.7631], ["O", 0.501, 0.5088, 0.6566], ["O", 0.6957, 0.6037, 0.7413], ["Al", 0.2156, 0.3719, 0.7242], ["Al", 0.9655, 0.1542, 0.678], ["B", 0.4734, 0.5335, 0.6855], ["Al", 0.099, 0.4016, 0.9345], ["Al", 0.5694, 0.0895, 0.7967], ["O", 0.0052, 0.4928, 0.6587], ["Al", 0.6979, 0.7599, 0.7236], ["O", 0.4784, 0.6836, 0.8229], ["O", 0.4947, 0.0247, 0.9642], ["O", 0.4807, 0.9875, 0.6574], ["B", 0.4388, 0.1663, 0.7293], ["B", 0.2849, 0.3406, 0.7872], ["O", 0.8638, 0.4618, 0.7112], ["Al", 0.9856, 0.1335, 0.8025], ["O", 0.529, 0.5576, 0.8661], ["O", 0.5714, 0.2869, 0.7272], ["O", 0.2409, 0.7626, 0.7056], ["O", 0.429, 0.2811, 0.9137], ["Al", 0.2449, 0.2472, 0.6757], ["O", 0.414, 0.3826, 0.803], ["O", 0.0001, 0.0347, 0.6558], ["O", 0.3562, 0.2547, 0.8593], ["Al", 0.4927, 0.1658, 0.9443], ["O", 0.1511, 0.806, 0.962], ["O", 0.6736, 0.8415, 0.9633], ["B", 0.6574, 0.8732, 0.9348]]}, "definitions": "The barrier for holes is the channel's valence edge less the insulator's, and that for electrons is the insulator's conduction edge less the channel's. By our own rule, the glass's valence edge passes over one filled level for every 20 anions, which in oxides usually puts it 0.2 to 0.7 eV under the highest, and with nitrogen can put it further. Its conduction edge passes over up to as many empty levels that are spread over fewer than ten atoms.", "run_times": ["r²SCAN and HSE06 on the channel's crystal (8 atoms): 8 s on 16 vCPUs (Intel Xeon).", "melt, quench and vibrations of the glass with PET-MAD, 6 runs (125 atoms): 1,975 to 2,068 s each on 4 vCPUs (AMD EPYC).", "r²SCAN relaxation of the glass in the DFT code, 6 runs (125 atoms): 173 to 475 s each on 16 vCPUs (AMD EPYC, Intel Xeon).", "levels of the glass in the DFT code, once with HSE06 and twice with dielectric-dependent PBE0, 6 runs (125 atoms): 209 to 806 s each on 16 vCPUs (AMD EPYC).", "melt and quench of the insulator on the channel with PET-MAD, 10 runs (295 atoms): 1,276 to 2,030 s each on 16 vCPUs (AMD EPYC).", "r²SCAN relaxation of the stack in the DFT code, 10 runs (391 atoms): 127 to 866 s each on 16 vCPUs (AMD EPYC, Intel Xeon)."]}